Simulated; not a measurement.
{"formula": "Ba2CaSe3", "space_group": "P-3m1", "property": "band gap", "method": {"name": "HSE06, without phonons or spin–orbit coupling, but for the values that name the coupling", "program": "dft", "known_error": "In our tests on 150 semiconductors to which it gave 1 to 4 eV, HSE06 missed the measured gap by 0.3 eV on average, and was up to about 1 eV too narrow in ionic ones."}, "notes": ["The change that spin–orbit coupling makes to the gap is from HSE06 made self-consistent with it.", "In our tests on 16 gaps under 4 eV, HSE06 with the coupling was 0.2 eV narrower than measured on average, and it can be 1 eV narrower in an ionic crystal."], "structure": {"cell": {"a": 4.502, "c": 11.091}, "sites": [["Ba", "2d", "1/3", "2/3", 0.322], ["Ca", "1a", 0, 0, 0], ["Se", "1b", 0, 0, 0.5], ["Se", "2d", "1/3", "2/3", 0.856]], "relaxed_in": "r²SCAN+rVV10", "starting_structure": "a calculated one from the Open Quantum Materials Database"}, "values": {"band_gap_eV": 2.7, "gap_type": "indirect", "valence_top_at": "Γ", "conduction_bottom_at": "M", "least_direct_gap_eV": 3.18, "least_direct_gap_at": "M", "band_gap_with_spin_orbit_eV": 2.58, "least_direct_gap_with_spin_orbit_eV": 3.05}, "ground_state": {"method": "r²SCAN+rVV10", "program": "dft", "energy_above_hull_meV_per_atom": 37, "band_gap_eV": 2.21, "magnetic_order": "none"}, "run_times": {"this_property": ["HSE06 single point with band energies (6 atoms, 50 k-points, bands at 2 k-points): 15 s on 16 vCPUs (AMD EPYC).", "r²SCAN+SOC single point with band energies (6 atoms, 36 k-points, with a search for the band edges over many further k-points): 10 s on 16 vCPUs (AMD EPYC).", "HSE06+SOC single point with band energies (6 atoms, 50 k-points, bands at 1 k-point): 83 s on 16 vCPUs (AMD EPYC).", "r²SCAN single point, 2 runs (6 atoms): 6 s (50 k-points) and 9 s (243 k-points) on 4 vCPUs (AMD EPYC).", "r²SCAN single point with band energies, 2 runs (6 atoms, 50 k-points): 8 s (bands at 20 k-points) and 10 s (bands at 52 k-points) on 4 vCPUs (AMD EPYC).", "Together these used 31 vCPU-minutes."]}}